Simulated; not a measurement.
{"formula": "NaCrZr2F11", "space_group": "C2/m", "property": "refractive index and optical absorption", "method": {"name": "r²SCAN+U by independent particles, moved to HSE06's gap, without excitons, local fields, phonons or spin–orbit coupling", "program": "dft", "known_error": "We have no test on magnets, and in our tests on 54 other crystals with direct gaps over 1.2 eV, it missed the refractive index measured below the gap by 3% on average."}, "notes": ["In a magnet one shift for all transitions is crude, and those within an ion's own shell, which colour many such crystals, are missing.", "The onsets share the error of HSE06's gap. In our tests on 44 magnetic insulators of 3d metals, HSE06 missed the measured gap, mostly an edge of absorption, by 0.7 eV on average, and was usually too wide.", "The remaining notes are on the crystal's structure and ground state.", "In our tests on five chlorides and bromides, the gap in r²SCAN with a U was up to 1.5 eV too narrow. We have tested no fluoride, whose gap may be several eV too narrow.", "r²SCAN+U can choose the wrong magnetic order, or give one to a crystal that really has none."], "caution": "Some of these results are doubtful; see the notes after them.", "structure": {"cell": {"a": 9.12, "b": 6.821, "c": 7.86, "beta": 116.66}, "sites": [["Na", "2a", 0, 0, 0], ["Cr", "2c", 0, 0, 0.5], ["Zr", "4i", 0.4929, 0, 0.7653], ["F", "2d", 0, 0.5, 0.5], ["F", "4g", 0, 0.3307, 0], ["F", "4i", 0.2413, 0, 0.6529], ["F", "4i", 0.2679, 0, 0.1078], ["F", "8j", 0.0245, 0.2113, 0.3096]], "relaxed_in": "r²SCAN+U (U = 1 eV on Cr)", "starting_structure": "a calculated one from the Open Quantum Materials Database"}, "values": {"refractive_index_at_long_wavelengths": 1.49, "electronic_permittivity": 2.21, "refractive_index_at_589_nm": 1.5, "refractive_index_at_589_nm_by_polarisation": {"along c": 1.48, "perpendicular to the bc plane": 1.51, "along b": 1.51}, "birefringence_at_long_wavelengths": 0.035, "birefringence_at_589_nm": 0.038, "abbe_number": 54, "onset_of_direct_absorption_at_1_per_μm_eV": 3.91, "onset_above_band_gap_eV": 0.55, "onset_of_direct_absorption_at_10_per_μm_eV": 5.67, "direct_absorption_at_589_nm_per_μm": 0, "efficiency_of_an_ideal_solar_cell_0.5_μm_thick_by_direct_absorption_percent": 0.1}, "ground_state": {"method": "r²SCAN+U", "program": "dft", "energy_above_hull_meV_per_atom": 14, "magnetic_order": "antiferromagnetic"}, "notes_on_the_results": {"notes": ["Every transition is moved up by 1.55 eV, which makes the least direct gap 3.36 eV, as in HSE06. That is also its band gap.", "The transition across r²SCAN+U's least direct gap is forbidden or nearly so: its Kane energy 2|p|²/m is under 0.01 eV. No transition at that point up to 3.0 eV higher has a mean Kane energy of 1 eV.", "Direct absorption that is under 1 per μm, but can still matter in a thick piece, begins at the least direct gap of 3.36 eV.", "Some polarisation reaches 1 per μm at 3.89 eV, but from 4.25 to 4.82 eV none does, and only at 5.14 eV do they all. The first polarisation lies at 24° from b and the last at 30° from a, 82° apart. In between, the strongest absorption falls back to 0.00 per μm, at 4.33 eV.", "Up to 10 eV, the mean ε₂, smoothed by 0.1 eV, has peaks of 0.12 at 4.0 eV, 0.57 at 5.8 eV and 2.9 at 9.8 eV.", "A weaker band lies below the main absorption, and the onset at 1 per μm may be either's.", "The remaining notes are on the crystal's structure and ground state.", "The lowest calculated mixture of competing phases rests on the fitted energy of Cr, with which that metal's compounds are usually off by 0.1 eV for each of its atoms, and seldom by over 0.3. Alloys and other metal-rich compounds of Cr are left out in r²SCAN+U, and one of them might lower the mixture."]}, "run_times": {"this_property": ["HSE06 single point with band energies (30 atoms, 20 k-points, bands at 8 k-points, spin-polarised): 92 s on 16 vCPUs (Intel Xeon).", "r²SCAN+U single point with independent-particle optics (30 atoms, 96 k-points, 247 bands, k·p interpolation between the k-points, spin-polarised): 3.0 min on 16 vCPUs (Intel Xeon).", "r²SCAN+U single point with independent-particle optics (30 atoms, 96 k-points, 1 k-point for the optics, 74 empty bands, spin-polarised): 2.9 min on 16 vCPUs (Intel Xeon).", "Together these used 2.0 vCPU-hours."]}}